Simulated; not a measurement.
{"formula": "AcNiOsO6", "space_group": "P312", "property": "orbital make-up of the electronic states", "method": {"name": "r²SCAN+U (U = 2.4 eV on Ni), with Löwdin's projections of the states", "program": "our DFT code", "known_error": "In our tests on eleven compounds of Cr to Ni, VASP's U, which acts on other orbitals than our DFT code's, gave the d states 1 to 9 points more of the valence edge, in one made the lowest empty state another band's, and moved the d states' centre up by up to 0.4 eV and the anion's p down by up to 0.6 in the five where those were compared, while another choice of orbitals often changes a share by 10 to 60% of itself."}, "notes": ["Our DFT code projects the states on free atoms' orbitals, made orthogonal by Löwdin's method, and our own script averages over energy, so counts and shares are approximate.", "A shell's centre is the mean energy of the middle 80% of its filled states, over all its element's atoms, and its marks are the means around their 10% and 90% points. Its count includes its share of the bonds, so a formally empty shell has one too.", "What a shell has below the lowest energy that is counted, as in the 2s bands of N, O and F, is left out, so its count can be short.", "Energies are from the valence-band top, and states are counted down to −12 eV. A shell may have gaps between its marks, so its centre is a mean and needn't be a level. Weight in a distant band can pull a mark far out, and the centre too.", "The U lowers the filled states of the shell that it acts on and raises the empty ones, so these figures depend on its size.", "The shares of the highest filled and the lowest empty state are means over any states that are degenerate with them. Those within 0.3 eV can differ, since a flatter band nearby can outweigh that state.", "The rest of the states lies in shells that aren't named, such as most elements' outer s, or in no orbital, as between the atoms. Most metals' empty p shells aren't projected on, so their neighbours' counts and shares take in part of that weight.", "The d shell of Ac is wide enough to take in part of the neighbours' states, so its weight in the filled states can be too high.", "The f shell of Ac is empty in the free atom, so its count is mixed in from other states, and its weight in the filled states depends much on the projection.", "These states are calculated without spin–orbit coupling, which would split Os 5d, and could mix or swap the make-up of the band edges.", "The remaining notes are on the crystal's structure and ground state.", "The ground state's two gaps alone don't show whether spin–orbit coupling has inverted the bands.", "With spin–orbit coupling a gap in r²SCAN+U is usually too narrow, unless the bands are inverted, so it needn't be nearer the real one than the gap without.", "The magnetic orders were compared without spin–orbit coupling, which is strong on Os, and can change which is lowest.", "r²SCAN+U can choose the wrong magnetic order, or give one to a crystal that really has none."], "caution": "The crystal's structure or ground state is in some doubt; see the notes after the results.", "values": {"filled_shells": {"Ni 3d": {"electrons_per_atom": 8.2, "centre_eV": -3.24, "lower_mark_eV": -6.0, "upper_mark_eV": -1.4}, "Ac 6d": {"electrons_per_atom": 0.9, "centre_eV": -4.33, "lower_mark_eV": -7.1, "upper_mark_eV": -1.6}, "Ac 5f": {"electrons_per_atom": 0.4, "centre_eV": -3.71, "lower_mark_eV": -6.7, "upper_mark_eV": -1.5}, "Os 5d": {"electrons_per_atom": 4.8, "centre_eV": -6.18, "lower_mark_eV": -7.2, "upper_mark_eV": -1.4}, "O 2p": {"electrons_per_atom": 4.8, "centre_eV": -3.81, "lower_mark_eV": -6.9, "upper_mark_eV": -1.6}}, "shares_within_0.3_eV_of_the_valence_band_top_percent": {"O 2p": 46, "Os 5d": 44, "Ac 6d": 4, "Ni 3d": 3, "Ac 5f": 1, "the rest": 3}, "shares_within_0.3_eV_of_the_conduction_band_bottom_percent": {"Os 5d": 45, "O 2p": 43, "Ac 6d": 4, "Ni 3d": 3, "Ac 5f": 1, "the rest": 4}, "shares_of_the_highest_filled_state_percent": {"O 2p": 50, "Os 5d": 42, "Ac 6d": 2, "Ni 3d": 2, "Ac 5f": 1, "the rest": 2}, "shares_of_the_lowest_empty_state_percent": {"Os 5d": 51, "O 2p": 39, "Ac 6d": 7, "Ni 3d": 1, "the rest": 2}}, "structure": {"cell": {"a": 5.232, "c": 5.226}, "sites": [["Ni", "1a", 0, 0, 0], ["Ac", "1d", "1/3", "2/3", 0.5], ["Os", "1e", "2/3", "1/3", 0], ["O", "6l", 0.3531, 0.0595, 0.7946]], "relaxed_in": "r²SCAN+U (U = 2.4 eV on Ni)", "starting_structure": "a calculated one from the Alexandria database"}, "ground_state": {"method": "r²SCAN+U", "program": "our DFT code", "energy_above_hull_meV_per_atom": 24, "magnetic_order": "antiferromagnetic"}, "notes_on_the_results": {"notes": ["The remaining notes are on the crystal's structure and ground state.", "The electrons with a U may settle in several states, and this is the lowest that a search found in this cell.", "The crystal has moments on Os, which has no U, and in our tests on such compounds so narrow a gap in r²SCAN+U was typically a seventh of HSE06's."]}, "run_times": {"this_property": ["Our DFT code, r²SCAN+U single point with density of states (18 atoms, 147 k-points, 864-point k-mesh for the density of states, spin-polarised): 82 s on 16 vCPUs (Intel Xeon)."]}}